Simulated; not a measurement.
{"formula": "Lu2(CN2)3", "space_group": "R32", "property": "infrared spectrum", "method": {"name": "r²SCAN, from the harmonic vibrations at Γ and the Born charges", "program": "dft", "known_error": "In our tests of r²SCAN on 200 measured infrared and Raman lines of 41 crystals, half of the frequencies were within 1.6% and nine in ten within 7%, soft ones worst, but no intensity was compared with a measurement."}, "notes": ["By symmetry, the optical modes are 5A1, seen in Raman spectra alone; 5A2, seen in infrared spectra alone; and 10E, seen in both Raman and infrared spectra.", "Only a few kinds of bond are examined in naming a mode's motion, so it may also stretch others.", "The lines are at their harmonic, transverse frequencies. Stability away from Γ wasn't calculated. Intensities are areas, averaged over directions and for a mole of the formula as it's written. A relative one has the largest as 100, and is null where symmetry forbids the line. Brackets give the direction of the field that is absorbed. Only the main shares of the kinetic energy are given.", "The remaining notes are on the crystal's structure and ground state.", "A real form can lie above another if it is made at high pressure or temperature. DFT can also misrank two forms, as r²SCAN puts rutile above anatase, and hcp Co above bcc.", "The gap in r²SCAN is typically 20 to 30% too narrow, by our tests."], "values": {"infrared_active_lines": 15, "strongest_line_cm-1": 2090, "its_intensity_km_per_mol": 12973, "total_intensity_km_per_mol": 18528, "highest_polar_longitudinal_frequency_cm-1": 2267, "lines": [{"frequency_cm-1": 64, "symmetry": "A2 (∥ c)", "relative_intensity": 0, "raman_active": false, "kinetic_energy": "N 74%, C 25%", "motion": "shifts CN₂ groups"}, {"frequency_cm-1": 97, "symmetry": "A1", "relative_intensity": null, "raman_active": true, "kinetic_energy": "Lu 94%"}, {"frequency_cm-1": 148, "symmetry": "E (⊥ c)", "relative_intensity": 0, "raman_active": true, "kinetic_energy": "Lu 96%"}, {"frequency_cm-1": 172, "symmetry": "E (⊥ c)", "relative_intensity": 0, "raman_active": true, "kinetic_energy": "N 91%", "motion": "turns CN₂ groups"}, {"frequency_cm-1": 211, "symmetry": "A1", "relative_intensity": null, "raman_active": true, "kinetic_energy": "N 89%", "motion": "turns CN₂ groups"}, {"frequency_cm-1": 227, "symmetry": "E (⊥ c)", "relative_intensity": 2, "raman_active": true, "kinetic_energy": "N 62%, C 20%, Lu 18%", "motion": "shifts CN₂ groups"}, {"frequency_cm-1": 261, "symmetry": "A2 (∥ c)", "relative_intensity": 13, "raman_active": false, "kinetic_energy": "N 57%, Lu 24%, C 19%", "motion": "shifts CN₂ groups"}, {"frequency_cm-1": 307, "symmetry": "E (⊥ c)", "relative_intensity": 3, "raman_active": true, "kinetic_energy": "N 64%, C 30%", "motion": "shifts CN₂ groups"}, {"frequency_cm-1": 317, "symmetry": "E (⊥ c)", "relative_intensity": 0, "raman_active": true, "kinetic_energy": "N 82%, C 16%", "motion": "stretches Lu–N"}, {"frequency_cm-1": 341, "symmetry": "A1", "relative_intensity": null, "raman_active": true, "kinetic_energy": "N 69%, C 27%", "motion": "shifts CN₂ groups"}, {"frequency_cm-1": 373, "symmetry": "E (⊥ c)", "relative_intensity": 2, "raman_active": true, "kinetic_energy": "N 79%, C 17%", "motion": "shifts CN₂ groups"}, {"frequency_cm-1": 459, "symmetry": "A2 (∥ c)", "relative_intensity": 0, "raman_active": false, "kinetic_energy": "N 83%, C 17%", "motion": "turns CN₂ groups"}, {"frequency_cm-1": 632, "symmetry": "E (⊥ c)", "relative_intensity": 2, "raman_active": true, "kinetic_energy": "C 66%, N 34%", "motion": "bends CN₂ groups"}, {"frequency_cm-1": 636, "symmetry": "A2 (∥ c)", "relative_intensity": 0, "raman_active": false, "kinetic_energy": "C 59%, N 41%", "motion": "bends CN₂ groups"}, {"frequency_cm-1": 679, "symmetry": "E (⊥ c)", "relative_intensity": 2, "raman_active": true, "kinetic_energy": "C 62%, N 38%", "motion": "bends CN₂ groups"}, {"frequency_cm-1": 700, "symmetry": "A1", "relative_intensity": null, "raman_active": true, "kinetic_energy": "C 62%, N 38%", "motion": "bends CN₂ groups"}, {"frequency_cm-1": 1360, "symmetry": "E (⊥ c)", "relative_intensity": 0, "raman_active": true, "kinetic_energy": "N 100%", "motion": "stretches C–N symmetrically"}, {"frequency_cm-1": 1379, "symmetry": "A1", "relative_intensity": null, "raman_active": true, "kinetic_energy": "N 100%", "motion": "stretches C–N symmetrically"}, {"frequency_cm-1": 2077, "symmetry": "E (⊥ c)", "relative_intensity": 17, "raman_active": true, "kinetic_energy": "C 71%, N 28%", "motion": "stretches C–N antisymmetrically"}, {"frequency_cm-1": 2090, "symmetry": "A2 (∥ c)", "relative_intensity": 100, "raman_active": false, "kinetic_energy": "C 73%, N 27%", "motion": "stretches C–N antisymmetrically"}]}, "structure": {"cell": {"a": 6.223, "c": 14.921}, "sites": [["Lu", "6c", 0, 0, 0.173], ["C", "9d", 0.2865, 0, 0], ["N", "18f", 0.0059, 0.4287, 0.5915]], "relaxed_in": "r²SCAN", "starting_structure": "a calculated one from the Materials Project"}, "ground_state": {"method": "r²SCAN", "program": "dft", "energy_above_hull_meV_per_atom": 47, "magnetic_order": "none"}, "notes_on_the_results": {"notes": ["The Born charges, as means over directions and each element's atoms, are 3.99 for Lu, 1.95 for C and −2.30 for N. A line's dipole needn't follow from the mean Born charges, since their principal values run from 3.24 to 5.49 for Lu, from 0.13 to 5.57 for C and from −4.69 to −0.63 for N.", "The remaining notes are on the crystal's structure and ground state.", "The crystal lies 47 meV per atom above another structure of this formula, a measured one (COD 4306067) in space group R-3c."]}, "run_times": {"this_property": ["r²SCAN DFPT Γ-point phonons, permittivity and Born charges with their ground state (11 atoms, 4×4×4 k-mesh, further k-points of its own for the field's response): 28 s on 16 vCPUs (Intel Xeon)."]}}